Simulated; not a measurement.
{"property": "adsorption energy", "adsorbate": "CH4", "adsorbate_name": "methane", "adsorbate_formula": "CH4", "surface": "bare Au(111)", "series": ["Adsorption of the hydrides of C, N, O and F on bare Au(111), changing the element", "Adsorption of CH4 on the close-packed faces of bare metals, changing the metal"], "definition": "The energy of the slab with one adsorbate, less those of the relaxed clean slab and the free adsorbate, so that a negative one means binding. It has no zero-point, thermal or spin–orbit term.", "method": "Plane-wave PAW DFT, with a dipole correction and Gaussian smearing of 0.2 eV, extrapolated to none. r²SCAN+rVV10 relaxed the slabs at a cutoff of 570 eV with a shifted 2×2 mesh, and their energies are single points with a shifted 4×4 mesh. rev-vdW-DF2 and vdW-DF2 each relaxed the lowest structure and its references again, with no search of its own (so a looser form may be lower in it) and with the slab scaled to its own lattice, at 510 eV (570 for vdW-DF2). The free adsorbate is in a box, at Γ with 0.01 eV of smearing. The DFT code's cutoffs are the middle of a smooth edge, and its single points have its search for lower electronic states. The slab's runs have no spin.", "slab": "The slab was cut from the bulk crystal, with 4 atomic layers. The lowest 2 are held at the bulk's places. Its cell has 64 Au, and one adsorbate on one side, which is 0.86 per nm².", "search": "The learned potential PET-MAD with D3 and another learned potential proposed poses from 208 starts and 48 further moves. DFT took a few steps in 10 trials, and went on to relax 4. The search was for the whole molecule, and didn't look for its reactions, whose products may lie much lower. Starts were put in contact, so a barrier may lie between the gas and a structure here.", "known_errors": "Against 16 measured energies of NH₃ and small organic molecules on Cu, Ag, Au and Pt, r²SCAN+rVV10 failed our check. It missed them by 0.22 eV on average (31% of their mean), always binding too strongly, and changes between like cases by 0.22 eV (42%). The other methods' errors in the energies were 11% in rev-vdW-DF2, 34% in vdW-DF2 and 55% in RPBE (4 cases). Against the RPA on its own structures, on Cu, Ru, Mo and TiN, r²SCAN+rVV10 bound molecules more strongly by 0.42 eV on average (44%, in 38 cases), and atoms and radicals by 0.45 eV (12%, in 17). rev-vdW-DF2 did so by 21% and 13%. In 70 random cases, two searches that were at least as thorough as this one differed by over 0.05 eV in five (by up to 1.2 eV, or about 50%), and in a sixth only one of them found a minimum with the molecule whole. So a lower structure is missed in a few per cent or more. In 25 cases, 1.3 to 2 times the area moved the energy by 0.02 eV on average (1%), and 0.19 at most. On ten metallic faces two more held layers moved CO's and O's energies by 0.06 eV on average (2%), and by 0.13 at most.", "notes": ["The slab lacks the real face's herringbone reconstruction."], "adsorption_energy_eV": {"r²SCAN+rVV10": -0.18, "rev-vdW-DF2": -0.13, "vdW-DF2": -0.14}, "agreement": "The 3 functionals agree on the sign. They span 0.05 eV, or 28% of r²SCAN+rVV10's value.", "in_r²SCAN+rVV10": {"geometry": {"about": "A bond here is a distance within 0.4 Å of the sum of two covalent radii, or 0.3 Å with H.", "binding": "No atom of it is within bonding distance of the surface, and it has no ordinary hydrogen bond.", "pair_that_comes_nearest_to_a_bond_ang": {"adsorbate H to surface Au": 3.17}, "height_of_its_lowest_C_over_the_outermost_Au_ang": 3.31, "its_most_changed_bonds_free_and_adsorbed_ang": {"C–H": [[1.087, 1.09], [1.087, 1.09], [1.088, 1.09], [1.088, 1.089]]}, "largest_move_in_the_slab_but_for_H_ang": {"Au": 0.01}, "shortest_distance_to_its_periodic_images_ang": 9.89}, "parts_of_the_energy_eV": {"straining_the_slab": 0.0, "straining_the_adsorbate": 0.0, "joining_the_two_in_those_shapes": -0.18}, "rVV10's_term_within_the_whole_eV": -0.13, "bader_charges_e": {"net_on_the_adsorbate's_atoms": -0.01}, "dipole_of_the_free_adsorbate_debye": 0.0, "work_function_clean_and_covered_eV": [5.26, 5.17], "d_band_centre_of_the_clean_site_from_the_fermi_level_eV": {"Au": -3.66}, "vibrations": {"about": "Harmonic and unscaled. The slab is fixed. Modes against the surface are rough, and those under 100 cm⁻¹ aren't listed.", "free_per_cm": [3151, 3149, 3149, 3031, 1561, 1561, 1326, 1325, 1325], "adsorbed_per_cm": [3136, 3120, 3118, 3005, 1542, 1542, 1316, 1315, 1304, 113, 108], "change_of_zero_point_energy_on_adsorption_eV": 0.01}, "structure": {"about": "In Å, from the slab's nearest atom, with z along the outward normal.", "cell_ang": [[11.597, 0.0, 0.0], [-5.799, 10.044, 0.0], [0.0, 0.0, 24.0]], "adsorbate": ["C 1.53 0.78 3.32", "H 2.26 1.50 2.96", "H 0.54 1.05 2.94", "H 1.51 0.78 4.41", "H 1.79 -0.22 2.96"], "nearest_atoms_of_the_slab": ["Au 0.00 0.00 0.00", "Au 2.91 0.00 0.00", "Au 1.45 2.52 0.00", "Au 1.45 -2.51 0.01", "Au 4.35 2.51 0.01", "Au -1.45 2.51 0.01", "Au 4.35 -2.51 0.01", "Au -2.90 0.00 0.01", "Au 2.90 5.03 0.01", "Au 5.80 0.00 0.01"]}}, "as_the_other_functionals_relaxed_it": {"rev-vdW-DF2": {"lattice_longer_by_percent": 0.8, "distance_from_its_H_to_Au_ang": 3.14}, "vdW-DF2": {"lattice_longer_by_percent": 6.2, "distance_from_its_H_to_Au_ang": 3.29}}, "orbital_levels_from_the_vacuum_eV": {"about": "An empty level within 1.2 eV of the vacuum is left out.", "r²SCAN+rVV10": {"free_adsorbate": {"highest_filled": -9.78}}}, "runs_below": "They are those on the slab with its adsorbate, and any that ran out of memory. The references' had like inputs, and are left out with their warnings. The first steps were stopped after six on purpose, which the DFT code can call a failure.", "run_times": ["relaxations with a learned potential, and not DFT (69 atoms): 11 s on one shared H100.", "search for poses with the learned potential PET-MAD-S 1.6.0 and D3 (69 atoms): 509 s on 16 vCPUs (AMD EPYC).", "r²SCAN+rVV10 first steps from several poses in the DFT code, 3 runs (69 atoms): 836 to 1,614 s each on 8 vCPUs (AMD EPYC, Intel Xeon).", "r²SCAN+rVV10 relaxation, 2 runs (69 atoms): 78 to 102 s each on 8 vCPUs (AMD EPYC).", "r²SCAN+rVV10 forces at displaced structures, for vibrations, in the DFT code (69 atoms): 2,147 s on 8 vCPUs (AMD EPYC).", "r²SCAN+rVV10 single point, 4 runs (69 atoms): 224 to 595 s each on 16 vCPUs (AMD EPYC, Intel Xeon).", "rev-vdW-DF2 relaxation (69 atoms): 789 s on 8 vCPUs (Intel Xeon).", "rev-vdW-DF2 single point (69 atoms): 90 s on 16 vCPUs (AMD EPYC).", "vdW-DF2 relaxation (69 atoms): 375 s on 8 vCPUs (AMD EPYC).", "vdW-DF2 single point (69 atoms): 198 s on 16 vCPUs (Intel Xeon)."]}